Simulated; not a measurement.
{"film": "amorphous InGaZnO₄ of low density (5.53 g/cm³)", "defect": "one added H", "method": "Plane-wave PAW DFT in VASP 6.6.1, with the potentials In_d, Ga_d_GW, Zn, O and H, at 450 eV, in a periodic amorphous cell of about 72 metal atoms, made self-consistent at the one k-point (¼, ¼, ¼). Each run begins with a rough one in PBEsol, which in a charged cell gives a BRMIX warning, as it starts from neutral atoms. Every run is a single point at a structure that r²SCAN relaxed in our DFT code, in a cell that a learned potential had quenched. A defect's structure is a minimum from a search about one site. It needn't be the lowest there, nor its charge the stable one. The cell has one defect for about 100 O, and a uniform background cancels any charge. Its O are matched to the perfect film's by the least movement, which also names any vacant site, and a distance from the defect is from the nearest of that site and its H. r²SCAN and LAK are meta-GGAs, and HSE06 is a screened hybrid. A shift is a core electron's binding energy, as XPS sees it, less its element's mean in the perfect cell. An initial-state shift has no hole, and is that of the depth of r²SCAN's 1s level, for the metals too. A shift with the hole comes from the cost in total energy of taking an electron from one atom's O 1s, In 3d, Ga 2p or Zn 2p shell and out of the cell, while the valence electrons relax, without spin, and the atoms and the other core electrons are held. That cost less the 1s level's depth is set against its mean over eight O, or two atoms of that metal, drawn at random from the perfect cell, and the difference is added to the initial-state shift. A defect's cell is aligned with the perfect one on the levels of the half of the atoms that lie furthest from the defect. The atoms described are any hydroxyl's O, the nearest metal to any H on metal and, where electrons are trapped, the nearby metal or pair of metals whose spheres gain most s electrons in r²SCAN. Beside an H, those must also match the metals that hold the electrons in our DFT code. If that leaves no O or no metal, the most changed one is added, which is that within 4 Å whose 1s level the defect moves most, up or down. In, Ga and Zn count as bonded to O within 2.65, 2.35 and 2.5 Å, and to H within 2.45, 2.2 and 2.25, and H to O within 1.3.", "film's_making": "The film is modelled by 8 cubic, periodic and stoichiometric cells of 168 atoms, with no surface and no hydrogen of their own. A learned potential cooled each from a melt, at 10 K/ps from 1,900 to 700 K, in a swollen box that it then released, which left it less dense, with wider voids. r²SCAN relaxed the cells to zero pressure, though a cube keeps a shear stress of about 1 GPa, and aged them: it put a vacancy (neutral, and +2) or a proton at each O, or a hydride beside each metal atom, relaxed, undid that and relaxed again, and kept any form that was over 0.04 eV lower with no O–O or metal–metal bond. A wider search can still find lower ones. A sputtered or ALD film isn't made so, and its structure may differ.", "known_errors": "An initial-state shift can have the wrong sign beside a defect: in our first 450 or so defects, r²SCAN's hole added 0.4 to 1.0 eV at a hydroxyl, and took 0.3 to 1.0 eV from a metal with trapped electrons, 0.2 ± 0.1 from a hydride's metal and 0.1 ± 0.2 from an O beside a vacancy. Beside a charged defect that was alone, with no free carriers, the shifts would be roughly 0.2 eV higher for each positive charge and lower for each negative one, which can be 100% of them, and that isn't added. The few drawn atoms leave the zero of the shifts with a hole unsure by about 0.04 eV, or 8% of a shift of 0.5 eV. In five defects' cells, a cutoff of 600 eV or four k-points moved r²SCAN's shifts by at most 0.01 eV, or 2% of their mean size. Between gases, such shifts were within about 5% of those of PySCF with all electrons, though each metal had only two or three gases. No larger cell was tried, and no second code has repeated a film.", "lab_check": "Against hydroxyls' measured O 1s shifts in eight crystalline hydroxides and oxyhydroxides, r²SCAN's were 14% (0.16 eV) off on average, mostly too small, which passes our bar of 25%. LAK's and HSE06's were 12% off. In amorphous InGaZnO₄, ZnGa₂O₄ and ZnAl₂O₄, seven separations of O 1s from a metal's line, less the same in that metal's own oxide, were 92% (0.23 eV) off in r²SCAN, which misses that bar, though the sources themselves scatter by 0.1 to 0.3 eV. The shifts of metal–metal bonds in GaSe and InSe had the right sign and were 33% too small, but are too few for a test. No shift at a vacancy or a hydride was checked.", "series": "XPS shifts: added H atoms in amorphous InGaZnO₄ of low density (5.53 g/cm³)", "cell": {"name": "cell 5, site 101", "atoms_with_no_defect": "In24 Ga24 Zn24 O96", "side_Å": 13.09, "film's_density_g/cm³": 5.53}, "charge": "−1", "hydrogen_is": "H on metal", "atoms_within_4_Å_of_the_defect_or_described_below,_by_their_numbers_in_this_cell,_xyz_in_Å": "H 168: 0.00 0.00 0.00; Ga 41: -0.09 -1.02 1.15; O 89: -0.09 2.36 0.82; Ga 42: 0.50 2.29 -0.98; Ga 28: -1.71 0.10 -1.95; O 164: -1.19 1.84 -1.63; O 130: 0.55 -2.65 0.39; O 94: 1.81 1.33 -1.73; O 114: -1.55 -0.92 2.24; O 118: -0.55 -1.22 -2.57; O 162: -2.85 -0.64 -0.66; O 82: 1.45 -1.23 2.33; Zn 66: 0.14 -2.79 -1.52; Ga 31: 2.29 -2.25 1.00; Zn 61: -3.15 -0.13 1.26; Zn 65: -1.96 2.85 0.84; Ga 46: 0.52 2.68 2.49; O 134: 3.41 -1.53 -0.19; O 101: 0.01 1.38 3.67; O 72: 2.27 2.03 2.58", "about_this_form": ["A wider search in r²SCAN has since found a lower form at this site and charge.", "This form came from a search for H on metal, which usually isn't the lowest at this charge: in r²SCAN a hydroxyl beside a metal–metal bond is often lower.", "The film doesn't go back once this defect is undone, so its changes include a lasting rearrangement."], "atoms": [{"line": "O 1s of atom 101", "is": "the most changed O within 4 Å", "neighbours_(and_how_many_O_each_metal_has)": "Ga at 1.83 Å (4 O), In at 2.03 Å (6 O), In at 2.13 Å (5 O)", "from_the_defect_Å": 3.92, "in_the_perfect_film": "Ga at 1.89 Å (4 O), Ga at 1.93 Å (4 O), In at 2.13 Å (6 O), In at 2.39 Å (5 O)", "moved_from_there_Å": 0.83, "initial-state_shift_in_r²SCAN_eV": -0.28, "of_which_the_change_from_the_perfect_film_eV": -1.15, "shift_with_the_hole_eV": {"r²SCAN": -0.29, "LAK": -0.27, "HSE06": -0.28}}, {"line": "Ga 2p of atom 41", "is": "the nearest metal to an H on metal", "neighbours": "O at 1.83, 1.91 and 1.95 Å; H at 1.54 Å; nearest metal Ga at 2.68 Å", "from_the_defect_Å": 1.54, "in_the_perfect_film": "O at 1.79, 1.80, 1.89 and 1.93 Å; nearest metal In at 3.04 Å", "moved_from_there_Å": 0.76, "initial-state_shift_in_r²SCAN_eV": 0.35, "of_which_the_change_from_the_perfect_film_eV": -0.19, "shift_with_the_hole_eV": {"r²SCAN": 0.19, "LAK": 0.2, "HSE06": 0.16}}], "other_atoms_within_4_Å": {"columns": "the atom (and its neighbours), its distance from the defect in Å, its initial-state shift in r²SCAN, and the change in that from the perfect film, in eV", "rows": ["O 89 (Ga2Zn) 2.50 -0.20 -0.54", "Ga 42 (4 O) 2.54 -0.49 -0.28", "Ga 28 (4 O) 2.60 -0.20 0.15", "O 164 (Ga2Zn) 2.73 -0.04 -0.08", "O 130 (Ga2Zn, was GaZn3) 2.73 0.11 0.06", "O 94 (Ga2) 2.83 -1.08 -0.14", "O 114 (In2GaZn) 2.87 0.36 0.12", "O 118 (Ga2Zn) 2.89 0.13 0.03", "O 162 (InGaZn2) 3.00 -0.15 0.16", "O 82 (InGa2Zn) 3.01 0.68 -0.29", "Zn 66 (4 O) 3.18 0.05 0.00", "Ga 31 (4 O) 3.36 0.36 0.37", "Zn 61 (4 O) 3.39 0.01 -0.01", "Zn 65 (4 O) 3.56 -0.25 -0.29", "Ga 46 (4 O) 3.70 -0.36 -0.58", "O 134 (In2Ga) 3.74 -0.21 0.21", "O 72 (In2Ga) 3.99 -0.06 -0.39"]}, "initial-state_shifts_in_r²SCAN_of_the_cell's_96_O": {"mean_change_from_the_perfect_film_of_the_11_within_4_Å_eV": -0.18, "greatest_eV": {"here": 0.98, "at_the_same_sites_in_the_perfect_film": 0.98}, "number_over_+0.8_eV": {"here": 1, "at_the_same_sites_in_the_perfect_film": 4}}, "rough_addition_to_the_shifts_beside_the_defect_if_it_were_alone,_with_no_background_or_free_carriers,_as_a_point_charge_in_the_film's_calculated_static_permittivity_eV": -0.23, "mean_seconds_for_one_hole_on_16_vCPUs,_with_the_last_two_starting_from_r²SCAN's_orbitals": {"the start in PBEsol": 265, "r²SCAN": 423, "LAK": 484, "HSE06": 3167}, "run_times": ["r²SCAN ground state, with core levels and field gradients, in VASP, 2 runs (168 to 169 atoms): 653 to 832 s each on 16 vCPUs (AMD EPYC, Intel Xeon).", "single points with a core hole in r²SCAN, then LAK, then HSE06, in VASP, 2 runs (169 atoms): 3,765 to 4,916 s each on 16 vCPUs (AMD EPYC, Intel Xeon).", "LAK ground state, with core levels and field gradients, in VASP (169 atoms): 910 s on 16 vCPUs (AMD EPYC).", "HSE06 ground state, with core levels and field gradients, in VASP (169 atoms): 3,349 s on 16 vCPUs (AMD EPYC)."]}